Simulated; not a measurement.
{"material": "A free film of polar orthorhombic (Pca2₁) Hf0.5Zr0.5O2 with (001) faces, 6 layers of cations thick, at its crystal's own lattice, with 2 × (HF taken up) on each face of the cell", "series": ["A free film of polar orthorhombic (Pca2₁) Hf0.5Zr0.5O2 with (001) faces, 6 layers of cations thick, at its crystal's own lattice, with both faces ended alike. What changes is the ending.", "A free film of a compound in the phase polar orthorhombic (Pca2₁) with (001) faces, 6 layers of cations thick, at its crystal's own lattice, with 2 × (HF taken up) on each face of the cell. What changes is the compound.", "A free film of Hf0.5Zr0.5O2 with faces that come from the fluorite cube's {100}, 6 layers of cations thick, at its crystal's own lattice, with 2 × (HF taken up) on each face of the cell. What changes is the phase and its face.", "A free film of polar orthorhombic (Pca2₁) Hf0.5Zr0.5O2 with (001) faces, 6 layers of cations thick, at its crystal's own lattice, with n × (HF taken up) on each face of the cell. What changes is the number n."], "method": "Plane-wave PAW DFT in VASP 6.6.1, with static nuclei and a 600 eV cutoff, on a neutral periodic film of Zr6Hf6O24F4H4 with 14 Å of vacuum and a dipole correction. It was cut from the crystal's r²SCAN+rVV10 structure (indexed on a cell of 5.249, 5.038 and 5.061 Å at 90.0°, 90.0° and 90.0°), with a face of 5.038 × 5.249 Å at 90.0°. Hf and Zr fill alternate planes, which cross the film. Energies are on a 2×2 k-mesh that is shifted off Γ. Levels are on a 2×2 one with Γ, which can miss a band's edge, and so are HSE06's energies, as differences from r²SCAN+rVV10's. One-shot HSE06 is HSE06's energy and levels on r²SCAN+rVV10's orbitals, without self-consistency. There is no vibrational energy, substrate or electrode. The learned potential PET-MAD, with an electrostatic term of ours, relaxed 995 arrangements of a face on 1 cut of the crystal, with the inside held, and then 83 whole films. It also relaxed 1 start made from the forms that like films take at another thickness or strain, in a smaller cell or in a like compound, or from its own with Hf and Zr exchanged. With steps from PET-MAD, r²SCAN+rVV10 relaxed 7 structures, and this is the lowest. The others ended +0.10, +0.10, +0.18, +0.18, +0.18 and +0.19 eV from it. One that only DFT keeps may have little or no barrier against leaving its phase. No larger cell was searched, and no other phase unless this film or a like one fell into it. Every atom was free, with no symmetry. The other functionals' values are single points on that structure and on its crystal's. By our own marks, a film keeps its phase if at most a twentieth of its middle layers' bonds break, as few are new, and as vectors they lie within 0.35 Å of the crystal's on average. A bond that moves by over 1.2 Å counts as broken.", "known_errors": ["We have no measured energy for this sort of ending.", "The crystals' ionisation energies in HSE06, one-shot or self-consistent, against 9 from photoemission on oxides and GaN: 7% off on average (our mark is 10%), and 3 are too large in size; the changes between them are 71% off (mark 50%), and 24 of 27 go the right way. This missed our marks.", "A search with twice the effort, from another seed, found a lower form, by over 0.02 J/m², in 3 of 34 films with an ending or moved ions that keep their phase. The largest gain was 0.09 J/m², or 8% of their mean surface energy.", "The records give the forms so found, but a film with no such start may have missed as much.", "With hydrogen on the faces, the levels depend on which of several nearly tied arrangements is lowest. In 33 of our first 94 watered films with several forms, those within 0.1 eV of each other differed by over 0.5 eV in the vacuum's step, and by up to 1.9 eV, or 30% of an ionisation energy.", "In PBEsol, Quantum ESPRESSO's energies for each area differ from VASP's by 1.1% on average, in 82 of our bare films.", "On average over the 306 of our bare Hf0.5Zr0.5O2 films that had both, one-shot HSE06 differs from self-consistent HSE06 by 0.2% in the energy for each area, +0.05 eV (+0.6%) in the ionisation energy and +0.13 eV (+2.4%) in the gap."], "doubts": ["Some of these results are doubtful; see the notes after them."], "thickness_at_the_crystal's_density_nm": 1.52, "r²SCAN+rVV10_phase": "Of the 42 bonds that its middle has as cut, it has broken 2, and it has made 4 new. As vectors they lie 0.59 Å from the crystal's. The coordination there is 6.7. So it has left its phase, as it was cut. Of the compound's crystals that we calculated, each turned and strained to fit, the nearest to its middle is monoclinic (P2₁/c), with the atoms a root-mean-square 0.13 Å off, and the next is non-polar orthorhombic (Pbcn), at 0.37 Å.", "energies": {"about": "The film's energy over that of its crystal and the gases, for the area of its two faces, so it's their mean. The cell takes up 4 HF, as free molecules at 0 K.", "excess_energy_J_per_m2": {"r²SCAN+rVV10": -1.012, "r²SCAN": -1.143, "PBEsol": -1.018, "LDA": -1.293, "one-shot HSE06": -1.086, "HSE06": -1.091}, "the_compound's_usual_phase": "monoclinic (P2₁/c)", "the_film's_energy_over_that_phase's_crystal_and_the_gases_meV_per_cation": {"r²SCAN+rVV10": -239.2, "r²SCAN": -259.1, "PBEsol": -224.3, "LDA": -311.7, "one-shot HSE06": -231.9, "HSE06": -233.1}, "its_own_crystal's_part_of_that_meV_per_cation": {"r²SCAN+rVV10": 39.3, "r²SCAN": 55.3, "PBEsol": 55.8, "LDA": 43.9, "one-shot HSE06": 66.7, "HSE06": 67.1}, "coverage": "7.56 × (HF taken up) per nm²", "energy_of_the_change_from_the_bare_film_eV": {"for": "each (HF taken up)", "r²SCAN+rVV10": -2.304, "r²SCAN": -2.159, "PBEsol": -2.008, "LDA": -2.495, "one-shot HSE06": -1.979, "HSE06": -1.981, "methods_agree_on_the_sign": "yes"}}, "r²SCAN+rVV10_stress": {"about": "The film's stress beyond its crystal's, as the mean of its two faces. It's positive where a face would shrink, and x is along the cell's first axis.", "excess_stress_N_per_m": {"xx": -5.89, "yy": -6.49, "xy": 0.0}}, "r²SCAN+rVV10_polarisation": {"the_crystal's_bound_charge_by_formal_charges": "0.91 e on each face of the cell (55 μC/cm²), positive on the bottom"}, "levels_eV": {"the_top's_vacuum_over_the_bottom's": {"r²SCAN+rVV10": 0.0, "r²SCAN": 0.0, "PBEsol": 0.0, "LDA": 0.0, "HSE06": 0.0}, "about_the_edges": "Against the vacuum beside each face. The film's own edges are its last filled and first empty levels, wherever in the film they lie.", "the_film's_own_edges": {"r²SCAN+rVV10": {"top": {"ionisation_energy": 6.57, "electron_affinity": 2.06}, "bottom": {"ionisation_energy": 6.57, "electron_affinity": 2.06}, "gap": 4.51}, "one-shot HSE06": {"top": {"ionisation_energy": 7.3, "electron_affinity": 1.59}, "bottom": {"ionisation_energy": 7.31, "electron_affinity": 1.59}, "gap": 5.72}, "HSE06": {"top": {"ionisation_energy": 7.3, "electron_affinity": 1.68}, "bottom": {"ionisation_energy": 7.3, "electron_affinity": 1.68}, "gap": 5.62}}}, "r²SCAN+rVV10_structure": {"about": "Coordinations are Hoppe's effective ones, with their weighted bond lengths. An anion's charge is Bader's, with its hydrogens'. A face's anions are those down to 1.2 Å under its outer layer of cations.", "space_group_within_0.05_A": "P2_1", "its_cut_leaves_two_like_faces": false, "the_crystal": {"coordination": 6.8, "bond_A": 2.139, "bader_charge_e": 2.67, "anions": ["4 O on 3 cations at 2.11 Å, -1.33 e", "4 O on 4 cations at 2.18 Å, -1.34 e"]}, "layers_of_cations_from_the_top": {"coordination": [6.8, 6.7, 6.7, 6.7, 6.7, 6.8], "bond_A": [2.106, 2.119, 2.117, 2.117, 2.119, 2.106], "bader_charge_e": [2.72, 2.66, 2.66, 2.66, 2.66, 2.72]}, "spacings_between_them_A": [2.797, 2.332, 2.817, 2.331, 2.796], "their_changes_from_the_crystal's_percent": [10.5, -7.8, 11.3, -7.9, 10.5], "each_face's_anions_and_any_foreign_ones_inside": {"top": ["2 F on 2 cations at 2.15 Å, -0.78 e", "2 O on 3 cations at 2.07 Å, -1.29 e", "2 OH on 2 cations at 2.15 Å, -0.65 e"], "bottom": ["2 F on 2 cations at 2.15 Å, -0.78 e", "2 O on 3 cations at 2.07 Å, -1.29 e", "2 OH on 2 cations at 2.15 Å, -0.65 e"]}, "cell_A": [[5.038, 0.0, 0.0], [-0.002, 5.249, 0.0], [0.0, 0.0, 30.5]], "fractional_positions": {"H": "0.1785 0.3334 0.7700; 0.8143 0.8361 0.7695; 0.3142 0.1796 0.2304; 0.6785 0.6824 0.2300", "O": "0.0537 0.4470 0.7562; 0.9391 0.9508 0.7560; 0.9531 0.5502 0.6771; 0.0407 0.0517 0.6765; 0.5421 0.2888 0.6602; 0.4501 0.7898 0.6597; 0.0026 0.3241 0.5919; 0.9967 0.8280 0.5917; 0.4971 0.3544 0.5769; 0.5022 0.8581 0.5768; 0.9394 0.4019 0.5097; 0.0522 0.9030 0.5089; 0.5522 0.1125 0.4910; 0.4392 0.6135 0.4902; 0.0021 0.1573 0.4232; 0.9970 0.6611 0.4231; 0.4968 0.1876 0.4083; 0.5024 0.6915 0.4080; 0.9504 0.2253 0.3402; 0.0418 0.7263 0.3397; 0.5404 0.9640 0.3235; 0.4532 0.4654 0.3229; 0.4390 0.0649 0.2440; 0.5537 0.5687 0.2438", "F": "0.5497 0.5583 0.7399; 0.4513 0.0621 0.7398; 0.9511 0.9533 0.2602; 0.0497 0.4571 0.2600", "Zr": "0.2084 0.7481 0.7143; 0.7099 0.5885 0.6227; 0.2094 0.5940 0.5461; 0.7093 0.4216 0.4539; 0.2098 0.4269 0.3773; 0.7083 0.2676 0.2857", "Hf": "0.7879 0.2484 0.7143; 0.2870 0.0882 0.6225; 0.7878 0.0940 0.5462; 0.2877 0.9215 0.4537; 0.7869 0.9271 0.3774; 0.2877 0.7672 0.2857"}}, "notes_on_the_results": {"doubts": ["This film has left the phase that it was cut from, so its values are those of what it became, and its energy for each area isn't that phase's surface energy. ", "The bare film leaves this phase, so the energy of the change from it includes that, and is only rough. "]}, "run_times": ["a crystal's r²SCAN+rVV10 relaxation in VASP, with steps from PET-MAD, 6 runs (12 to 24 atoms): 219 to 776 s each on 16 vCPUs (AMD EPYC, Intel Xeon).", "a search of the faces with the learned potential PET-MAD, 5 runs (36 to 44 atoms): 232 to 459 s each on 16 vCPUs (AMD EPYC, Intel Xeon).", "a film's r²SCAN+rVV10 relaxation in VASP, with steps from PET-MAD, 19 runs (36 to 44 atoms): 431 to 4,136 s each on 16 vCPUs (AMD EPYC, Intel Xeon).", "relaxations with the learned potential PET-MAD, 4 runs (36 to 44 atoms): 38 to 91 s each on 8 vCPUs (AMD EPYC).", "a film's single points in VASP, in r²SCAN+rVV10, r²SCAN, PBEsol and the LDA, with Bader's charges by critic2, 2 runs (36 to 44 atoms): 469 to 598 s each on 16 vCPUs (AMD EPYC, Intel Xeon).", "a film's one-shot HSE06 single point in VASP, after one in r²SCAN+rVV10, 2 runs (36 to 44 atoms): 390 to 487 s each on 16 vCPUs (AMD EPYC, Intel Xeon).", "a film's HSE06 single point in VASP, after one in r²SCAN+rVV10, 2 runs (36 to 44 atoms): 2,094 to 3,258 s each on 32 vCPUs (AMD EPYC, Intel Xeon).", "a crystal's single points in VASP, in r²SCAN+rVV10, r²SCAN, PBEsol and the LDA, with Bader's charges by critic2 (12 atoms): 192 s on 8 vCPUs (AMD EPYC).", "a crystal's one-shot HSE06 single point in VASP, after one in r²SCAN+rVV10, 3 runs (12 atoms): 125 to 210 s each on 8 vCPUs (AMD EPYC).", "a crystal's HSE06 single point in VASP, after one in r²SCAN+rVV10 (12 atoms): 576 s on 16 vCPUs (Intel Xeon).", "a crystal's single points in VASP, in r²SCAN+rVV10, r²SCAN, PBEsol and the LDA, with Bader's charges by critic2, 2 runs (12 atoms): 215 to 322 s each on 16 vCPUs (AMD EPYC).", "a crystal's HSE06 single point in VASP, after one in r²SCAN+rVV10, 2 runs (12 atoms): 929 to 1,308 s each on 32 vCPUs (AMD EPYC).", "a molecule's r²SCAN+rVV10 relaxation in VASP, and its single points in the other functionals (2 atoms): 496 s on 16 vCPUs (AMD EPYC)."]}